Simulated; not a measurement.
{"formula": "Rb3VOF5", "space_group": "I4mm", "property": "band gap", "method": {"name": "HSE06, without phonons or spin–orbit coupling", "program": "dft", "known_error": "In our tests on seven magnetic oxides of Ti or V, HSE06's gap was 0.9 to 2.2 eV wider than the measured one."}, "notes": ["Excitations within a partly filled d shell can absorb light far below this gap.", "Coordinates of k are in the reciprocal axes of the conventional cell.", "The remaining notes are on the crystal's structure and ground state.", "r²SCAN+U can choose the wrong magnetic order, or give one to a crystal that really has none.", "A U can give moments to a compound with one d electron that really has none, as it does the metal SrVO₃, and VO₂, whose ions really pair."], "caution": "The crystal's structure or ground state is in some doubt; see the notes after the results.", "values": {"band_gap_eV": 4.18, "gap_type": "direct", "valence_top_at": "zone-boundary point k = (0.5, 0.5, 0)", "conduction_bottom_at": "zone-boundary point k = (0.5, 0.5, 0)", "least_direct_gap_eV": 4.18, "sizes_of_the_largest_moments_within_atomic_spheres_μB": {"V": 0.74}}, "structure": {"cell": {"a": 6.408, "c": 9.013}, "sites": [["Rb", "2a", 0, 0, 0], ["Rb", "4b", 0, 0.5, 0.2399], ["V", "2a", 0, 0, 0.4887], ["O", "2a", 0, 0, 0.3062], ["F", "2a", 0, 0, 0.7125], ["F", "8c", 0.2119, 0.2119, 0.5149]], "relaxed_in": "r²SCAN+U (U = 1 eV on V)", "starting_structure": "a calculated one from the Alexandria database"}, "ground_state": {"method": "r²SCAN+U", "program": "dft", "energy_above_hull_meV_per_atom": 8, "band_gap_eV": 2.35, "magnetic_order": "ferromagnetic", "kind_of_order_is_decided_in_this_method": false}, "notes_on_the_results": {"notes": ["Both edges belong to the majority spin.", "The remaining notes are on the crystal's structure and ground state.", "The magnetic order is undecided, since the lowest states are too close to rank with confidence.", "The gap depends on the order: in r²SCAN+U and on the same k-points, another state, with opposed spins and no net moment, has a gap that is 0.07 eV wider."]}, "run_times": {"this_property": ["HSE06 single point with band energies (10 atoms, 75 k-points, bands at 4 k-points, spin-polarised): 56 s on 16 vCPUs (Intel Xeon Platinum 8259CL)."]}}